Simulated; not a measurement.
{"formula": "CuGaS2", "space_group": "I-42d", "property": "the elastic constants, and the bulk, shear and Young's moduli", "method": {"name": "small strains, starting from the crystal as relaxed in r²SCAN+D4", "program": "our DFT code", "run_in": "r²SCAN+D4", "as_run": ["Our DFT code strained the relaxed crystal, in r²SCAN+D4."], "in_general": "The cell is strained slightly along each independent direction, its atoms are relaxed, and the elastic constants are read from the stresses, in the ground state's own method and magnetic order. The moduli are Hill's means for a dense polycrystal at 0 K. They say how a perfect crystal gives at first, and nothing of when it yields or breaks. Our DFT code, VASP or ABINIT gives the forces and stresses, and our own scripts fit the constants to them. Outside our DFT code they also relax the atoms, and they correct VASP's stress for its cutoff."}, "notes": ["Our DFT code strained the relaxed crystal, in r²SCAN+D4."], "structure": {"cell": {"a": 5.296, "c": 10.466}, "sites": [["Cu", "4a", 0, 0, 0], ["Ga", "4b", 0, 0, 0.5], ["S", "8d", 0.2497, 0.25, 0.125]], "relaxed_in": "r²SCAN+D4", "starting_structure": "a measured one from the Crystallography Open Database"}, "values": {"bulk_modulus_in_GPa": 89, "shear_modulus_in_GPa": 40, "Young's_modulus_in_GPa": 103}, "notes_on_the_results": {"notes": ["Elastic constants in GPa (atoms relaxed under strains of about 1%, x along a and y in the plane of a and b): C₁₁ = 121, C₁₂ = 71.9, C₁₃ = 73.5, C₃₃ = 123, C₄₄ = 54.8, C₆₆ = 55.3.", "A polycrystal, by Hill's mean: bulk modulus 89.1 GPa, shear modulus 39.5 GPa, Young's modulus 103 GPa, Poisson's ratio 0.31.", "A scan of these strained cells with the program dftd4 found no sharp step in D4."]}, "run_times": {"this_calculation": ["Our DFT code, r²SCAN+D4 relaxation in a fixed cell for the elastic constants, 2 runs (8 atoms, 147 k-points, 6 steps): 29 s each on 16 vCPUs.", "Our DFT code, r²SCAN+D4 relaxation in a fixed cell for the elastic constants, 3 runs (8 atoms, 147 k-points): from 26 s (3 steps) to 33 s (5 steps) on 4 vCPUs, summing to 92 s.", "dftd4, D4 dispersion coefficients under strain (8 atoms): 1 s on 4 vCPUs (AMD EPYC).", "Together these used 22 vCPU-minutes."]}}